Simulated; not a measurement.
{"formula": "Sc5CP2", "space_group": "Pbam", "property": "surface energy and work function", "of": {"face": "(0 1 0)", "termination": "Sc, with P at 0.22 Å beneath it as cut"}, "method": {"name": "r²SCAN on a slab", "program": "dft", "known_error": "In our r²SCAN tests, work functions were 0.2 eV too low on average and up to 0.7 (37 faces of 16 crystals), and five elements' mean surface energies within 21% of measurement; compounds' are untested."}, "notes": ["The surface stress is rough: in our test on one face of a metal, it went from 0.8 to 1.9 N/m with the mesh and the thickness.", "The cut breaks 22.7 Sc–P (2.75 to 2.81 Å) and 22.7 Sc–Sc (3.29 to 3.39 Å) bonds per nm², for the two new faces together.", "The slab is bare and stoichiometric. A learned potential (PET-OMat) chose its cut and starting positions, from which r²SCAN relaxed it. A reconstruction may have been missed, and no other thickness was tried."], "structure": {"cell": {"a": 7.172, "b": 10.354, "c": 3.682}, "sites": [["Sc", "2a", 0, 0, 0], ["Sc", "4g", 0.1299, 0.3049, 0], ["Sc", "4h", 0.1816, 0.5634, 0.5], ["C", "2c", 0, 0.5, 0], ["P", "4h", 0.0833, 0.826, 0.5]], "relaxed_in": "r²SCAN", "starting_structure": "a calculated one from the Alexandria database", "slab": {"atoms": 16, "thickness_A": 10.4, "surface_cell": {"a": 3.68, "b": 7.17, "gamma": 90.0}}}, "values": {"surface_energy_J_per_m2": 1.44, "work_function_eV": 3.52, "tensile_surface_stress_averaged_over_directions_N_per_m": 0.7, "outer_atoms_move_out_from_slab_middle_A": {"Sc": -0.12}}, "ground_state": {"method": "r²SCAN", "program": "dft", "energy_above_hull_meV_per_atom": 24, "magnetic_order": "none"}, "run_times": {"this_property": ["The learned potential PET-OMat, first guess at the structure, which DFT may not use (16 atoms): 7 s on 4 vCPUs (AMD EPYC).", "The learned potential PET-OMat, screening and relaxations of candidate slabs, 3 runs (at most 112 atoms): from 31 s (1 face) to 4.4 min (14 faces) on 16 vCPUs (AMD EPYC), summing to 6.2 min.", "r²SCAN relaxation in a fixed cell, 3 runs (cell with vacuum): from 29 s (16 atoms, 60 k-points, 8 steps) to 2.6 min (32 atoms, 40 k-points, 6 steps) on 16 vCPUs (Intel Xeon), summing to 4.2 min.", "r²SCAN single point, 6 runs: from 21 s (16 atoms, 840 k-points) to 2.1 min (32 atoms, 90 k-points, cell with vacuum) on 16 vCPUs, summing to 4.2 min.", "Together these used 3.9 vCPU-hours.", "These runs were for 3 cuts of its faces together."]}}